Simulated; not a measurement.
{"formula": "WCl4", "space_group": "C2/m", "property": "relaxed structure and ground state", "method": {"name": "PBE", "program": "VASP 6.6.1", "in_general": "The crystal is relaxed with density functional theory in VASP, a plane-wave PAW code, using PBE, a GGA functional, with spin. DFT starts from a learned potential's guess (PET-MAD or PET-OMat) where that lies near the starting structure, and from the starting structure too where the guess goes far. A few collinear magnetic orders are tried wherever a moment survives, and the relaxation keeps the starting symmetry unless such an order lowers it. All this is at 0 K, for perfectly ordered crystals, without zero-point energy, spin–orbit coupling, a Hubbard U or long-range dispersion forces. VASP gives the energies, forces and stresses, and our own optimiser moves the atoms and the cell, with the stress corrected for the finite cutoff."}, "structure": {"cell": {"a": 13.481, "b": 6.505, "c": 8.81, "beta": 130.36}, "sites": [["W", "4g", 0, 0.2046, 0], ["Cl", "4i", 0.1916, 0, 0.1866], ["Cl", "4i", 0.3404, 0, 0.8445], ["Cl", "8j", 0.0032, 0.2378, 0.263]], "relaxed_in": "PBE", "starting_structure": "a calculated one from the Materials Project", "before_relaxation": {"space_group": "C2/m", "cell": {"a": 12.186, "b": 6.467, "c": 8.289, "beta": 130.82}, "sites": [["W", "4g", 0, 0.2036, 0], ["Cl", "4i", 0.212, 0, 0.1833], ["Cl", "4i", 0.3233, 0, 0.8472], ["Cl", "8j", 0.0216, 0.2383, 0.295]]}}, "values": {"volume_Å3_per_atom": 29.44, "density_g_per_cm3": 3.67, "formation_energy_eV_per_atom": -0.882, "band_gap_eV": 0.34, "least_direct_gap_eV": 0.4, "magnetic_order": "none"}, "notes_on_the_results": {"notes": ["Relaxed WCl₄: space group C2/m, which is within 0.1 Å of space group Immm, 10 atoms in the primitive cell, 29.44 Å³ per atom, 3.67 g/cm³", "Neighbours: W has 6 Cl (2 at 2.30, 2 at 2.38 and 2 at 2.53 Å) and 1 W at 2.66 Å [WCl₆ octahedron, angles 81 to 112°]. Cl1 has 2 W at 2.38 Å (68° apart). Cl2 has 2 W at 2.53 Å (99° apart). Cl3 has 1 W at 2.30 Å.", "The strongest bonds, judged by their lengths, form chains, and the shortest contact between those is Cl–Cl at 4.17 Å.", "Formation energy: −0.882 eV per atom, from bcc W (space group Im-3m) and Cl₂ molecules.", "Magnetism: no moments. No lower state came from starting with parallel or opposed spins.", "Band gap (PBE): 0.34 eV, indirect, from a point near k = (0, 0.65, 0) to the zone-boundary point k = (0, 0, 0.5). The least direct gap is 0.40 eV, at a point near k = (0, 0.67, 0). Here k is in the reciprocal axes of the conventional cell."]}, "run_times": {"this_calculation": ["VASP, PBE single point, 4 runs (10 atoms): from 28 s (36 k-points, light settings) to 71 s (128 k-points) on 16 vCPUs (Intel Xeon), summing to 3.0 min.", "The learned potential PET-OMat, finite-difference Hessian to precondition DFT's relaxation, 3 runs (10 atoms): 9 to 11 s each on 4 vCPUs (AMD EPYC), summing to 30 s.", "VASP, PBE relaxation, 3 runs (10 atoms): from 80 s (45 k-points, 3 steps) to 3.7 min (45 k-points, 10 steps) on 16 vCPUs, summing to 7.5 min.", "VASP, PBE single point with band energies (10 atoms, 75 k-points, bands at 144 k-points): 2.3 min on 16 vCPUs (Intel Xeon).", "Together these used 3.4 vCPU-hours."]}}